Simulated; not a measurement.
{"reaction": "Ru(C5Me5)2 → Ru(C5Me5) + C5Me5", "what": "Loss of C5Me5 from bis(pentamethylcyclopentadienyl)ruthenium as a radical, in the gas", "ligands": {"C5Me5": "pentamethylcyclopentadienyl"}, "about": "Each species is calculated as one uncharged molecule in vacuum, in its lowest form found, whatever its form in a real solid, liquid or vapour. Molecules are chosen to fill series, and some have never been made.", "series": ["Loss of C5Me5 from M(C5Me5)2 as a radical, in the gas", "Loss of X from RuX2 as a radical, in the gas"], "method": {"program": "The DFT code, in Gaussian basis sets, with all electrons and scalar relativity (X2C).", "structures": "Shapes, conformers and spins were searched with the learned potential OrbMol-v2. The lowest few of each spin were then relaxed in PBE0-D3(BJ), which also gave the harmonic vibrations. That used x2c-TZVPPall on C and H, and the energies' basis on other atoms.", "energies": "Single points on those structures, each with a search for lower electronic states, in x2c-TZVPPall (quadruple zeta from K on) with added diffuse functions, and with no counterpoise correction. Open shells are unrestricted, and so is a singlet where that lowers it. Each species has the spin that is lowest in ωB97M-V, which is the main method. ωB97M(2) is a double hybrid. Its second-order term can fail badly for a partly filled d shell, above all in the first row.", "thermal_terms": "An ideal gas at 1 bar, of rigid rotors with PBE0-D3(BJ)'s unscaled harmonic vibrations. The entropy of modes under about 100 cm⁻¹ is damped by Grimme's formula. Only one conformer counts, so entropies and free energies of floppy molecules are rough. All the methods share these terms, and the spin–orbit shift.", "charges_and_bond_orders": "Intrinsic charges and spin populations come from the DFT code's own form of intrinsic atomic orbitals, and bond orders are Wiberg–Mayer indices in similar orbitals.", "spin_orbit_coupling": "Its shift is that of self-consistent two-component PBE0, in a triple-zeta basis with spin–orbit core potentials on heavy atoms. A light degenerate radical has its first-order lowering instead, and a free F, Cl or Br atom has its hydride's shift plus that lowering (an atom's from the DFT code's built-in PBE atom)."}, "check_against_measurements": "This reaction counts as unchecked, as the check had too few cases like it. On 30 measured transition metals' bond enthalpies (nearly all to F, Cl or methyl, and none of them to Zr or Hf), ωB97M-V is off by a mean of 18 kJ/mol (4.8%), and passes the marks that were set beforehand.", "check_of_the_search": "Of 139 random reactions that were searched again, with 2.5 times the effort and other random starts, 0 of 263 species and 2 of 32 saddles came out over 4 kJ/mol lower. The largest fall in a barrier was 41 kJ/mol (13%). The reaction enthalpies moved by a mean of 0.1 kJ/mol (0.04%). That leaves out 1 whose repeat hadn't ended.", "doubts": ["Some of these results are doubtful; see the notes after them."], "products_less_reactants": {"enthalpy_at_298_K_kJ_per_mol": {"ωB97M-V": 596.2, "PBE0-D3(BJ)": 580.0, "r²SCAN-D4": 566.2, "ωB97M(2)": 648.4}, "agreement": "The 4 values agree on its sign. They span 82 kJ/mol, or 14% of ωB97M-V's.", "its_parts_kJ_per_mol": {"ωB97M-V electronic energy": 614.6, "spin–orbit shift": -1.6, "PBE0-D3(BJ) zero-point energy": -22.1, "heating to 298 K": 5.3}, "PBE0-D3(BJ)_entropy_at_298_K_J_per_mol_K": 242, "ωB97M-V_Gibbs_energy_at_1_bar_kJ_per_mol": {"298 K": 524, "500 K": 476, "700 K": 429}, "D3(BJ)_dispersion's_part_of_PBE0's_value_kJ_per_mol": 42.8}, "the_broken_bond_in_PBE0-D3(BJ)": {"ligand": "C5Me5", "binds": "by 5 of its 5 possible donor atoms", "distances_Å": {"Ru–C": [2.169, 2.169, 2.169, 2.169, 2.169]}, "sum_of_those_bonds'_orders": 1.62, "ligand's_intrinsic_charge_e": -0.27, "ligand's_Bader_charge_e": -0.3, "electronic_energy_to_part_the_unrelaxed_fragments_kJ_per_mol": 638, "their_relaxation_afterwards_kJ_per_mol": {"the rest": -12, "the ligand": -27}}, "ceilings_on_the_rate": {"method": "A rough ceiling, as no path was searched: the equilibrium constant, times the rate at which the two products would rejoin if every collision of hard spheres 5 Å across did so, and at most kT/h. A barrier to rejoining, a change of spin or the need to line up makes the real rate lower, perhaps by powers of ten. It's the forward rate alone, in the high-pressure limit, so a small molecule at a reactor's pressure can be far slower, and a surface far faster. The rates aren't checked against measurements, and an error of 10 kJ/mol changes one 8-fold at 300 °C. The methods share their entropies, whose error can be tenfold too, and isn't in the spread.", "200 °C": {"log10_of_the_rate_per_s": {"ωB97M-V": -43.6, "PBE0-D3(BJ)": -41.8, "r²SCAN-D4": -40.3, "ωB97M(2)": -49.4}, "spread_across_methods_in_powers_of_ten": 9.1, "in_ωB97M-V": {"set_by": "the products' parting", "ΔH_kJ_per_mol": 596, "log10_of_the_prefactor_of_exp(−ΔH/RT)_per_s": 22.1}}, "300 °C": {"log10_of_the_rate_per_s": {"ωB97M-V": -32.2, "PBE0-D3(BJ)": -30.8, "r²SCAN-D4": -29.5, "ωB97M(2)": -37.0}, "spread_across_methods_in_powers_of_ten": 7.5, "in_ωB97M-V": {"set_by": "the products' parting", "ΔH_kJ_per_mol": 595, "log10_of_the_prefactor_of_exp(−ΔH/RT)_per_s": 22.0}}, "400 °C": {"log10_of_the_rate_per_s": {"ωB97M-V": -24.2, "PBE0-D3(BJ)": -23.0, "r²SCAN-D4": -21.9, "ωB97M(2)": -28.3}, "spread_across_methods_in_powers_of_ten": 6.4, "in_ωB97M-V": {"set_by": "the products' parting", "ΔH_kJ_per_mol": 594, "log10_of_the_prefactor_of_exp(−ΔH/RT)_per_s": 21.9}}}, "species": [{"species": "Ru(C5Me5)2", "name": "bis(pentamethylcyclopentadienyl)ruthenium", "formula": "C20H30Ru", "spin": "singlet", "spins_tried": ["singlet", "triplet", "quintet"], "starts_relaxed": {"by the learned potential": 46, "by DFT, until clearly higher": 3}, "in_PBE0-D3(BJ)": {"bonds_to_the_centre": [{"ligand": "C5Me5", "count": 2, "binds": "by 5 of its 5 possible donor atoms", "distances_Å": {"Ru–C": [2.169, 2.169, 2.169, 2.169, 2.169]}, "sum_of_those_bonds'_orders": 1.62, "ligand's_intrinsic_charge_e": -0.27}], "angles_degrees": {"C5Me5–Ru–C5Me5": [180]}, "centre's_charge_e": {"intrinsic": 0.54, "Bader": 0.59}, "dipole_moment_D": 0.0, "highest_filled_level_eV": -5.54, "orbital_gap_eV": 5.26, "zero_point_energy_kJ_per_mol": 1171.3, "entropy_at_298_K_J_per_mol_K": 670, "strongest_harmonic_infrared_bands_[cm⁻¹,km/mol]": [[1049, 76], [1405, 50], [3035, 518], [3103, 117], [3132, 167]], "atoms_Å": "Ru 0.000 0.000 0.000; C 1.071 2.519 -1.820; C 0.498 1.146 -1.773; C 1.244 -0.076 -1.775; C 2.727 -0.195 -1.826; C 0.313 -1.163 -1.804; C 0.658 -2.608 -1.890; C -1.009 -0.612 -1.820; C -2.277 -1.385 -1.924; C -0.894 0.814 -1.800; C -2.021 1.783 -1.882; H 1.206 2.858 -2.853; H 0.423 3.239 -1.319; H 2.045 2.559 -1.331; H 3.066 -1.121 -1.359; H 3.091 -0.193 -2.858; H 3.211 0.631 -1.304; H 0.773 -2.929 -2.930; H -0.118 -3.228 -1.439; H 1.593 -2.826 -1.373; H -2.546 -1.568 -2.970; H -2.194 -2.355 -1.431; H -3.106 -0.851 -1.460; H -1.769 2.726 -1.394; H -2.917 1.393 -1.398; H -2.278 2.009 -2.922; C -2.132 -1.726 1.812; C -0.976 -0.788 1.769; C -1.052 0.641 1.785; C -2.301 1.449 1.848; C 0.284 1.154 1.814; C 0.666 2.590 1.912; C 1.185 0.043 1.816; C 2.669 0.121 1.916; C 0.407 -1.158 1.788; C 0.940 -2.547 1.854; H -3.000 -1.311 1.299; H -2.429 -1.943 2.844; H -1.890 -2.675 1.333; H -2.600 1.639 2.884; H -3.129 0.937 1.356; H -2.175 2.415 1.358; H -0.076 3.231 1.435; H 1.624 2.781 1.427; H 0.755 2.908 2.956; H 3.147 -0.719 1.410; H 3.049 1.036 1.461; H 2.998 0.110 2.960; H 1.031 -2.889 2.890; H 0.289 -3.248 1.331; H 1.928 -2.614 1.398"}}, {"species": "Ru(C5Me5)", "name": "(pentamethylcyclopentadienyl)ruthenium", "formula": "C10H15Ru", "spin": "doublet", "⟨S²⟩_in_ωB97M-V": 0.759, "spins_tried": ["doublet", "quartet", "sextet"], "starts_relaxed": {"by the learned potential": 58, "by DFT, until clearly higher": 3}, "in_PBE0-D3(BJ)": {"bonds_to_the_centre": [{"ligand": "C5Me5", "count": 1, "binds": "by 5 of its 5 possible donor atoms", "distances_Å": {"Ru–C": [2.088, 2.089, 2.11, 2.141, 2.212]}, "sum_of_those_bonds'_orders": 2.35, "ligand's_intrinsic_charge_e": -0.23}], "centre's_charge_e": {"intrinsic": 0.23, "Bader": 0.23}, "centre's_intrinsic_spin_population": 0.81, "dipole_moment_D": 0.87, "highest_filled_level_eV": -3.51, "orbital_gap_eV": 1.98, "zero_point_energy_kJ_per_mol": 578.7, "entropy_at_298_K_J_per_mol_K": 472, "strongest_harmonic_infrared_bands_[cm⁻¹,km/mol]": [[329, 158], [1035, 83], [3018, 156], [3028, 112], [3128, 58]], "atoms_Å": "Ru 0.000 0.000 0.000; C -0.153 2.624 1.879; C -0.815 1.430 1.285; C -1.594 1.427 0.056; C -1.783 2.608 -0.831; C -2.204 0.157 -0.097; C -3.162 -0.257 -1.159; C -1.719 -0.668 0.979; C -2.103 -2.087 1.213; C -0.932 0.139 1.888; C -0.457 -0.266 3.239; H 0.659 2.336 2.547; H -0.867 3.222 2.457; H 0.266 3.273 1.109; H -2.034 2.307 -1.849; H -0.879 3.219 -0.878; H -2.591 3.251 -0.466; H -3.017 0.318 -2.075; H -3.049 -1.312 -1.412; H -4.201 -0.110 -0.843; H -3.027 -2.152 1.798; H -1.328 -2.622 1.763; H -2.272 -2.615 0.273; H -1.229 -0.092 3.998; H -0.199 -1.325 3.271; H 0.430 0.295 3.533"}}, {"species": "C5Me5", "name": "pentamethylcyclopentadienyl radical", "formula": "C10H15", "smiles": "C[C]1C(C)=C(C)C(C)=C1C", "spin": "doublet", "⟨S²⟩_in_ωB97M-V": 0.767}], "notes_on_the_results": {"doubts": ["The reaction energy by ωB97M(2) lies 52 kJ/mol outside the range of ωB97M-V, PBE0-D3(BJ) and r²SCAN-D4. Either side may be wrong, as where one determinant describes a species badly."]}, "run_times": ["search over shapes, conformers and spins, with the learned potential OrbMol-v2, 3 runs (25 to 51 atoms): 55 to 695 s each on 4 vCPUs (AMD EPYC).", "PBE0-D3(BJ) relaxations and vibrations, in the DFT code (51 atoms): 1,464 s on 32 vCPUs (AMD EPYC).", "single points in four functionals, with PBE0's charges and bond orders, in the DFT code, 2 runs (51 atoms): 454 to 651 s each on 32 vCPUs (AMD EPYC).", "PBE0-D3(BJ) relaxation along soft imaginary modes, and vibrations, in the DFT code (51 atoms): 1,020 s on 32 vCPUs (AMD EPYC).", "PBE0-D3(BJ) relaxations and vibrations, in the DFT code (26 atoms): 979 s on 16 vCPUs (AMD EPYC).", "single points in four functionals, with PBE0's charges and bond orders, in the DFT code (26 atoms): 720 s on 16 vCPUs (AMD EPYC).", "PBE0-D3(BJ) relaxation along soft imaginary modes, and vibrations, in the DFT code (26 atoms): 796 s on 16 vCPUs (AMD EPYC).", "PBE0-D3(BJ) relaxations and vibrations, in the DFT code (25 atoms): 180 s on 8 vCPUs (AMD EPYC).", "single points in four functionals, with PBE0's charges and bond orders, in the DFT code (25 atoms): 133 s on 8 vCPUs (AMD EPYC).", "PBE0 single points without and with spin–orbit coupling, in the DFT code (51 atoms): 49 s on 16 vCPUs (AMD EPYC).", "PBE0 single points without and with spin–orbit coupling, in the DFT code, 2 runs (25 to 26 atoms): 63 to 508 s each on 8 vCPUs (AMD EPYC).", "PBE0-D3(BJ) single points of the two unrelaxed fragments, in the DFT code (26 atoms): 139 s on 16 vCPUs (Intel Xeon)."]}